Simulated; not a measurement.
{"formula": "Ti4GeAsN2", "space_group": "P-6m2", "property": "relaxed structure and formation energy", "method": {"name": "r²SCAN", "program": "dft", "known_error": "On compounds other than oxides and halides in our tests, it missed measured formation enthalpies by 0.06 eV per atom and volumes by 1.6% on average. Its competing phases and elements may have used any of our builds. Put on one zero, their energies agreed within 0.13 meV per atom in nine of ten, but about one magnetic run in fifty ended in another state."}, "notes": ["A learned potential took the relaxation's first steps, and DFT finished it. No distortion of lower symmetry was looked for, except any that an order of spins or orbitals brings, so the crystal may be unstable against one.", "The hull is built from a list of measured and predicted phases of these elements, in the same method. Most of those were relaxed by a learned potential and then loosely by DFT, which in a few left the potential's cell as it was.", "In our tests the cohesive energies of 22 transition metals missed by 0.4 eV per atom on average, and a compound carries its elements' errors in proportion.", "The states at the Fermi level are averaged over about 0.1 eV.", "A label such as Ti1 counts that element's sites, in the structure's order.", "Our list of phases has no other structure of this formula, so none was compared."], "structure": {"cell": {"a": 3.12, "c": 12.174}, "sites": [["Ti", "2g", 0, 0, 0.3478], ["Ti", "2h", "1/3", "2/3", 0.1667], ["Ge", "1a", 0, 0, 0], ["As", "1d", "1/3", "2/3", 0.5], ["N", "2i", "2/3", "1/3", 0.2565]], "relaxed_in": "r²SCAN", "before_relaxation": {"source": "a calculated one from the Open Quantum Materials Database", "space_group": "P-6m2", "cell": {"a": 3.115, "c": 12.286}, "sites": [["Ti", "2g", 0, 0, 0.3467], ["Ti", "2h", "1/3", "2/3", 0.1659], ["Ge", "1a", 0, 0, 0], ["As", "1d", "1/3", "2/3", 0.5], ["N", "2i", "2/3", "1/3", 0.2553]]}}, "values": {"formation_energy_eV_per_atom": -1.35, "energy_above_hull_meV_per_atom": 61, "cohesive_energy_eV_per_atom": 5.73, "band_gap_eV": 0.0, "states_at_fermi_level_per_eV_per_atom": 0.44, "unenhanced_sommerfeld_coefficient_mJ_per_K2_per_mol_of_atoms": 1.04, "density_g_per_cm3": 5.94, "volume_Å3_per_atom": 12.83, "magnetic_order": "none", "dimensions_of_bonding": 3, "is_polar": false, "nearest_neighbours_Å": {"Ti–N": 2.11, "Ti–As": 2.58, "Ti–Ge": 2.71}, "neighbours": {"Ti1": "3 N at 2.12 Å, 3 As at 2.58 Å and 9 Ti (3 at 2.85 and 6 at 3.12 Å) [TiN₃As₃ octahedron, angles 74 to 95°]", "Ti2": "3 N at 2.11 Å, 3 Ge at 2.71 Å and 9 Ti (3 at 2.85 and 6 at 3.12 Å)", "Ge": "6 Ti at 2.71 Å and 6 Ge at 3.12 Å [distorted anticuboctahedron]", "As": "6 Ti at 2.58 Å", "N": "6 Ti (3 at 2.11 and 3 at 2.12 Å)"}, "lowest_mixture_of_other_formulas": [{"formula": "TiN", "space_group": "Fm-3m", "share_of_atoms": 0.438, "formation_energy_eV_per_atom": -1.943, "structure_is_from": "the Materials Project"}, {"formula": "Ti5Ge3N", "space_group": "P6_3/mcm", "share_of_atoms": 0.281, "formation_energy_eV_per_atom": -1.053, "structure_is_by_analogy": true}, {"formula": "TiAs", "space_group": "P6_3/mmc", "share_of_atoms": 0.25, "formation_energy_eV_per_atom": -1.06, "structure_is_from": "the Materials Project"}, {"formula": "Ge", "share_of_atoms": 0.031}], "energy_above_that_mixture_meV_per_atom": 61}, "notes_on_the_results": {"notes": ["Through its 3 As and 3 N, Ti1 shares a face with 1 Ti, edges with 9 Ti, and corners with 9 Ti (Ti–N/As–Ti 139 to 180°). Through its 3 N, Ti2 shares edges with 3 Ti, and corners with 9 Ti (Ti–N–Ti 96 to 180°). That count leaves out Ge.", "The formation energy is relative to ω-Ti (lower in r²SCAN than its usual form), diamond Ge, black As (not its usual form) and N₂ molecules.", "No lower state came from starting with parallel or opposed spins."]}, "run_times": {"relaxation_and_ground_state": ["The learned potential PET-MAD, first guess at the structure, which DFT may not use (8 atoms): 16 s on 4 vCPUs (AMD EPYC).", "r²SCAN single point, 10 runs (8 atoms): from 8 s (432 k-points, light settings) to 16 s (1,024 k-points) on 4 vCPUs (AMD EPYC), summing to 2.1 min.", "r²SCAN single point, 2 runs (16 atoms, 216 k-points, spin-polarised, light settings): 13 to 15 s each on 16 vCPUs (AMD EPYC).", "r²SCAN relaxation (8 atoms, 432 k-points, 5 steps): 19 s on 4 vCPUs (AMD EPYC).", "r²SCAN single point with band energies (8 atoms, 676 k-points, bands at 204 k-points): 34 s on 4 vCPUs (AMD EPYC).", "Together these used 21 vCPU-minutes."]}}